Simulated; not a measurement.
{"formula": "SbP3O9", "space_group": "Cc", "property": "spontaneous polarisation and its reversal", "method": {"name": "r²SCAN, by the Berry phase along a path from a relaxed non-polar structure, at 0 K", "program": "The DFT code, with our own scripts for that structure, the path, the branch and the barrier", "known_error": "In our tests on 22 ferroelectric phases, the polarisation at 0 K was typically 28% from the one measured at finite temperature and usually too high, by half or more in all five with barriers under 5 meV per atom. At worst it was 6.6 times the measured one in SrBi₂Ta₂O₉ and 3.5 times in Sn₂P₂S₆, or 1.9 and 2.3 times other published values, which we took up only after seeing those misses. No measurement tests the barrier or the field."}, "notes": ["The polarisation is the change from the reference, a non-polar structure halfway to the reversed crystal, on the one branch that the Berry phase follows over 7 points of a path from there to the crystal, which are interpolated and not relaxed. It is the charge that this route carries, and one that moves other atoms, or turns whole molecules, can give another size or the opposite sign.", "The components add as vectors along the cell's oblique axes, and so aren't projections.", "The reference was relaxed with its symmetry held, and is given with its own axes, origin and order of sites.", "The reference is the top of the path. Another route could be easier.", "The ideal field comes from the path's steepest slope of the energy against the polarisation, with the whole crystal turning over at once. Real crystals switch at far lower fields, by moving the walls between domains, if they don't break down first.", "Of four far references that were found, DFT was given only the one that a learned potential, PET-OMat, chose after relaxing each itself. No value here is the potential's.", "References were sought only in the crystal's primitive cell. An antipolar order that needs a larger cell wasn't tried, and could lie far lower, even below the crystal.", "The values leave out spin–orbit coupling.", "The remaining notes are on the crystal's structure and ground state.", "The gap in r²SCAN is typically 20 to 30% too narrow, by our tests."], "caution": "Some of these results are doubtful; see the notes after them.", "values": {"spontaneous_polarisation_μC_per_cm2": 8.9, "switching_barrier_upper_bound_meV_per_atom": 34.8, "polar_well_depth_upper_bound_meV_per_atom": 34.8, "ideal_switching_field_upper_bound_MV_per_cm": 88.4, "its_components_along_the_axes_μC_per_cm2": {"a": -2.5, "c": -10.1}, "quanta_between_branches_μC_per_cm2": {"a": 57.6, "c": 42.4}, "shifts_along_the_polarisation_Å": {"Sb": 0.12, "P1": -0.28, "P2": 0.23, "P3": 0.03, "O1": 0.02, "O2": -0.73, "O3": 0.02, "O4": -0.02, "O5": 0.09, "O6": -0.58, "O7": 0.83, "O8": -0.05, "O9": 0.42}, "reference_band_gap_eV": 4.5, "reference_energy_above_the_crystal_meV_per_atom": 34.8, "reference_structure": {"space_group": "C2/c", "cell": {"a": 14.255, "b": 6.993, "c": 9.904, "beta": 126.69}, "sites": [["Sb", "4c", 0.25, 0.25, 0], ["P", "4e", 0, 0.4247, 0.25], ["P", "8f", 0.0981, 0.1006, 0.1697], ["O", "4a", 0, 0, 0], ["O", "8f", 0.0286, 0.2891, 0.1508], ["O", "8f", 0.1062, 0.4665, 0.8822], ["O", "8f", 0.1258, 0.015, 0.8162], ["O", "8f", 0.1984, 0.154, 0.167]]}}, "structure": {"cell": {"a": 13.938, "b": 6.595, "c": 10.267, "beta": 124.76}, "sites": [["Sb", "4a", 0, 0.2667, 0], ["P", "4a", 0.17, 0.1424, 0.8796], ["P", "4a", 0.2449, 0.4263, 0.736], ["P", "4a", 0.3437, 0.0611, 0.6758], ["O", "4a", 0.0614, 0.2432, 0.8481], ["O", "4a", 0.1601, 0.0357, 0.2872], ["O", "4a", 0.1215, 0.5066, 0.1158], ["O", "4a", 0.2504, 0.3171, 0.8776], ["O", "4a", 0.2647, 0.2514, 0.6465], ["O", "4a", 0.248, 0.1035, 0.0682], ["O", "4a", 0.3408, 0.5755, 0.8029], ["O", "4a", 0.402, 0.0038, 0.3461], ["O", "4a", 0.42, 0.1045, 0.6219]], "relaxed_in": "r²SCAN", "starting_structure": "a calculated one from the Alexandria database"}, "ground_state": {"method": "r²SCAN", "program": "dft", "energy_above_hull_meV_per_atom": 0, "magnetic_order": "none"}, "notes_on_the_results": {"notes": ["The shifts of the crystal's sites run from the reference to the crystal, and are measured from the mean of the O atoms. The largest shift in any direction is 0.91 Å, of O.", "The path has a gap at every point that was calculated.", "The search went on to far references, which take a large shear, or a shift of over 1.2 Å for some atom or 0.56 Å as a root mean square. Their paths' values are printed only for comparison, since a real crystal may well not switch by so long a route.", "A far one, in space group C2/c, lies 217 meV per atom above the crystal. Its unrelaxed path's barrier is 369 meV per atom, and it carries 43.2 μC/cm².", "The remaining notes are on the crystal's structure and ground state.", "The crystal's relaxation moved far from the starting structure."]}, "run_times": {"this_property": ["r²SCAN relaxation, 4 runs (26 atoms): from 9 s (36 k-points, 2 steps) to 23 s (30 k-points, 14 steps) on 16 vCPUs (AMD EPYC), summing to 60 s.", "r²SCAN single point, 2 runs (26 atoms): 9 s (120 k-points) and 11 s (108 k-points) on 16 vCPUs (AMD EPYC).", "r²SCAN single point with band energies, 5 runs (26 atoms): from 7 s (36 k-points, bands at 15 k-points) to 14 s (36 k-points, bands at 77 k-points) on 16 vCPUs (AMD EPYC), summing to 59 s.", "r²SCAN single point with Berry-phase polarisation, 10 runs (26 atoms, 4×4×4 k-mesh): 9 to 21 s each on 16 vCPUs (AMD EPYC), summing to 2.2 min.", "r²SCAN single point with Berry-phase polarisation, 7 runs (26 atoms, 4×4×4 k-mesh): 19 to 30 s each on 4 vCPUs (AMD EPYC), summing to 3.1 min.", "The learned potential PET-OMat, screening of polarisation-switching paths (26 atoms, 4 paths): 50 s on 4 vCPUs (AMD EPYC).", "Together these used 88 vCPU-minutes."]}}